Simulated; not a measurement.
{"formula": "CeZnPN", "space_group": "R-3m", "property": "effective masses", "method": {"name": "r²SCAN without spin–orbit coupling or phonons, as the bare bands' conductivity masses, averaged over each edge's carriers at 300 K", "program": "The DFT code and BoltzTraP2 26.3.1"}, "notes": ["A carrier's mass is the harmonic mean over directions.", "The distance to the next band is the least at one k-point, among the states within 0.1 eV of the edge.", "Spin–orbit coupling splits a degenerate valence top, and can make the holes' density-of-states mass lighter.", "Coordinates of k are in the reciprocal axes of the conventional cell."], "caution": "Some of these results are doubtful; see the notes after them.", "values": {"electron_mass_mₑ": 4.4, "electron_masses_by_direction_mₑ": {"in the ab plane": 7.8, "along c": 2.3}, "electron_density_of_states_mass_mₑ": 4.0, "effective_density_of_conduction_states_at_300_K_per_cm3": 2e+20, "conduction_bottom_at": "Γ", "distance_to_the_next_conduction_band_eV": 0.14, "hole_mass_mₑ": 0.9, "hole_masses_by_direction_mₑ": {"in the ab plane": 0.63, "along c": 5.9}, "hole_density_of_states_mass_mₑ": 2.2, "effective_density_of_valence_states_at_300_K_per_cm3": 8e+19, "valence_top_at": "zone-boundary point k = (0, 0, 1.5)", "distance_to_the_next_valence_band_eV": 0.0}, "structure": {"cell": {"a": 3.938, "c": 30.756}, "sites": [["Ce", "6c", 0, 0, 0.1209], ["Zn", "6c", 0, 0, 0.3033], ["P", "6c", 0, 0, 0.386], ["N", "6c", 0, 0, 0.1948]], "relaxed_in": "r²SCAN", "starting_structure": "a calculated one, made by putting other elements into a structure from the Materials Project or the Crystallography Open Database and relaxing it with the learned potential PET-OMat"}, "ground_state": {"method": "r²SCAN", "program": "dft", "energy_above_hull_meV_per_atom": 0, "magnetic_order": "none"}, "notes_on_the_results": {"notes": ["Two bands meet at the valence top, to within 5 meV.", "The gap of these bands, 0.61 eV, is well under HSE06's with spin–orbit coupling, 1.15, so their edges may be other states than the real ones, or have other shapes.", "The conduction band may be cerium's 4f, which r²SCAN misplaces.", "The remaining notes are on the crystal's structure and ground state.", "At its size, the gap in r²SCAN is typically 20 to 40% too narrow, by our tests, and can be under half the real one."], "on_the_method": {"known_error": "We have no test on bands as narrow as its electrons', whose masses depend strongly on the functional, and whose real carriers often hop as small polarons."}}, "run_times": {"this_property": ["r²SCAN single point with band energies, 5 runs (8 atoms, 169 k-points): from 4 s (bands at 1 k-point) to 34 s (bands at 84 k-points) on 4 vCPUs, summing to 80 s.", "r²SCAN single point with band energies, 2 runs (8 atoms, 169 k-points, bands at 320 k-points): 9 to 17 s each on 16 vCPUs (Intel Xeon).", "BoltzTraP2, band interpolation and Boltzmann transport (8 atoms, 12 bands, 361 irreducible k-points): 29 s on 4 vCPUs (AMD EPYC).", "Together these used 14 vCPU-minutes."]}}